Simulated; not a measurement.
{"formula": "Cs2ZnAt4", "space_group": "P2_1/m", "property": "point defect", "of": {"defect": "At vacancy", "site": ["At", "4f", 0.4526, 0.5102, 0.7096]}, "method": {"name": "HSE06 supercell at one k-point, with the atoms held where r²SCAN+rVV10 left them after a search in PBEsol, and corrected for its size", "program": "VASP 6.6.1, with our DFT code for the band gap and the permittivities, and pydefect 0.10.1 for the correction", "known_error": "Seven anion vacancies' levels were 0.5 eV from measured ones on average."}, "notes": ["Only the nearest neighbours are listed, so longer bonds may be left out.", "The remaining notes are on the crystal's structure and ground state.", "Nearly all the compounds of At from which the hull is built are copies of like elements' compounds, so a missing competing phase is likelier than usual.", "Spin–orbit coupling, left out unless a result names it, is strong in At. In our r²SCAN tests it raised four astatides' formation energies by 0.2 eV per At atom, lowered KAtF₄'s by as much, and narrowed the astatides' gaps by up to 0.9 eV.", "The gap in r²SCAN+rVV10 is typically 20 to 30% too narrow, by our tests.", "With spin–orbit coupling a gap in r²SCAN+rVV10 is usually too narrow, so it needn't be nearer the real one than the gap without."], "caution": "Some of these results are doubtful; see the notes after them.", "structure": {"cell": {"a": 7.797, "b": 8.321, "c": 11.068, "beta": 110.07}, "sites": [["Cs", "2e", 0.1775, 0.25, 0.4], ["Cs", "2e", 0.3034, 0.25, 0.9668], ["Zn", "2e", 0.6705, 0.25, 0.7737], ["At", "2e", 0.8431, 0.25, 0.036], ["At", "2e", 0.9074, 0.25, 0.6446], ["At", "4f", 0.4526, 0.5102, 0.7096]], "relaxed_in": "r²SCAN+rVV10", "starting_structure": "a guess, made by putting other elements into another crystal's structure, with its cell estimated from like compounds, by learned potentials and a fit to DFT's volumes"}, "values": {"host_band_gap_eV": 3.06, "stable_charges": [1, -1], "further_charges_may_be_stable": true, "transition_levels": [{"charges": "+1/-1", "above_valence_band_eV": 2.26, "below_conduction_band_eV": 0.8}]}, "ground_state": {"method": "r²SCAN+rVV10", "program": "our DFT code", "energy_above_hull_meV_per_atom": 0, "magnetic_order": "none"}, "notes_on_the_results": {"notes": ["Charges from +1 to −1 were calculated, in a supercell of 56 atoms whose images lie 13.9 Å apart. There, at one mean-value k-point, away from Γ, VASP relaxed eight defect structures with PBEsol, and then, with r²SCAN+rVV10, the best at each charge that the defect held. A relaxation stops, often at its first step in the second functional, once it is predicted to gain under 4 meV more in the first or 8 meV in the second, and that gain is counted. One that runs out of steps may have up to 50 meV left. The size correction (after Kumagai and Oba) uses a static permittivity taken as 5.8 to 8.8 by axis. In our DFT code's perturbation theory with r²SCAN a polar vibration is too near zero in frequency to fix the permittivity, and that vibration is taken as real and very soft. Of three sites it is on the one that is lowest at a charge of +1, by 0.11 and 0.14 eV in PBEsol. Its other charges were started only there, and on another site its levels may differ.", "VASP then ran HSE06 on three of the defect's structures and on the perfect cell, with the atoms held. Those are the states that were stable in r²SCAN or might become so, and the hybrid hasn't tested any other charge. The valence-band top is the perfect cell's highest level, moved by r²SCAN's step from its k-point to the true top, and the gap of 3.1 eV is HSE06's by our DFT code. These values leave out spin–orbit coupling, which narrows the ground state's gap by 0.69 eV.", "As the Fermi level rises through the gap, the defect's charge goes from +1 to −1. (+1/−1) lies 2.26 eV above the valence-band top and 0.80 eV below the conduction-band bottom. It takes more than one electron at once, but there the charge 0 lies 0.07 eV higher, so near that a negative U isn't shown.", "Counting from the valence-band top, the study from r²SCAN+rVV10's energies, in the same gap, has (+1/0) at 2.16 eV; (0/−1) at 2.17 eV.", "At a charge of +1, its nearest Zn (at first 2.69 Å away) moves about 0.7 Å outwards. At a charge of −1, one Zn atom nearby moves 1.3 Å towards the site, and then has 3 At at 3.32 to 3.54 Å and 4 Cs at 3.88 to 4.04 Å.", "HSE06 often makes so wide a gap too narrow, by a few tenths of an eV or, in the widest, by over 2 eV, so levels may lie further from one edge or both than is given, and one just inside the true gap may be missed."]}, "run_times": {"this_property": ["Our DFT code, r²SCAN single point (14 atoms, 18 k-points): 39 s on 4 vCPUs (Intel Xeon).", "Our DFT code, r²SCAN single point (14 atoms, 60 k-points): 10 s on 16 vCPUs (AMD EPYC).", "Our DFT code, r²SCAN single point with band energies (14 atoms, 18 k-points, bands at 68 k-points): 64 s on 16 vCPUs (Intel Xeon).", "Our DFT code, r²SCAN single point with band energies, 2 runs (14 atoms): 55 s (18 k-points, bands at 5 k-points) and 60 s (30 k-points, bands at 4 k-points) on 4 vCPUs (Intel Xeon).", "Our DFT code, HSE06 single point (14 atoms, 18 k-points): 3.7 min on 32 vCPUs (Intel Xeon).", "Our DFT code, r²SCAN DFPT Γ-point phonons, permittivity and Born charges with their ground state (14 atoms, 24 k-points, 288-point k-mesh for the field's response in a reduced basis): 46 min on 16 vCPUs (Intel Xeon).", "pydefect, finite-size charge corrections, 9 runs: 2 s each on 4 vCPUs (Intel Xeon), summing to 18 s.", "Its runs, timed or not, include those on the perfect crystal, and the semilocal search for the defect's structures."]}}